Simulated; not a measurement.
{"fragment": "PH", "formula": "PH", "face": "RhAl(110)", "about": "Part of a network of reactions for the thermal atomic layer deposition of RhAl on itself. The slab was cut from the crystal at rev-vdW-DF2's lattice (a = 2.990 Å), and is 6.4 Å thick, with its lowest 50% of atoms held and Al and Rh outermost. In rev-vdW-DF2 it had the lowest surface energy of 8 endings of 5 low-index faces that aren't polar, each in its smallest cell, at chemical potentials midway between those of the film's equilibria with its two neighbouring solids. In rev-vdW-DF2's tests of this slab with Cl, CO and an adatom, a finer k-mesh than the energies' moved an energy of adsorption by up to 0.04 eV (2.3%), a wider cell (where the site was the same) by 0.009 eV (0.5%), and more held layers by 0.06 eV (3.7%), where the percentages are of those energies' mean size.", "method": "Plane-wave PAW DFT. rev-vdW-DF2 made the structures and vibrations, from starts that learned potentials proposed, and r²SCAN+rVV10, optB88-vdW and RPBE are single points on those structures. optB88-vdW is close kin to rev-vdW-DF2, so their agreement shows little, and RPBE has no dispersion, so it binds large fragments too weakly. A star marks what is adsorbed. Each fragment is alone in its cell on a clean face, where a film that grows is crowded and rough. Energies are electronic, with no zero-point energy unless they say so. The slab is Al32Rh32, with its lowest 32 atoms held, in a cell of 1.01 nm² by 22.5 Å, with a dipole correction. Its k-mesh is 2×2 shifted for structures and 3×3 for energies, which are extrapolated from a Gaussian smearing of 0.2 eV. Each energy had a search for lower electronic states. rev-vdW-DF2's also tested for a magnet, and the other methods have spin only where it found one. Free molecules and solids were relaxed in rev-vdW-DF2 too, in cells and meshes of their own, and each method has one cutoff for them and the slab. Atoms count as bonded within 1.22 times the sum of their covalent radii plus 0.1 Å, and hollows of different stacking aren't told apart. Wavenumbers are with the slab held still, so by the reduced mass the stretch of a bond to one of its atoms is too low, by up to about half where that atom is much the lighter.", "search": "The learned potential PET-MAD relaxed 32 starts, which were made by docking it at random sites. It then tried 16 changes to the lowest. Another learned potential relaxed 48 more starts. DFT relaxed 4 of the proposed structures.", "known_errors": ["Against 9 binding energies of H, O and small molecules on Ru, Rh and Ir, derived from measurements, the mean absolute error was 0.33 eV (29% of the mean size) in rev-vdW-DF2, 0.49 (43%) in r²SCAN+rVV10, 0.33 (29%) in optB88-vdW and 0.29 (25%) in RPBE. In rev-vdW-DF2, all of them were too strong. RPBE's error is mostly that of NH₃ and two alkanes, which it binds too weakly or not at all. In rev-vdW-DF2, 7 differences between them of over 0.2 eV (0.61 on average) were 25% off, and 100% had the right sign. So rev-vdW-DF2 missed our pass mark (0.2 eV and 25%, with differences under 50% off and 85% right in sign). Trends between faces are barely tested. No measured case had a halogen, a precursor or a large ligand, or was on Mo or a compound.", "A random 75 early fragments were searched again, about three times as hard and from another seed. In rev-vdW-DF2 that found a state over 0.1 eV lower (3% of a mean formation energy) in 6 of them, by at most 0.8 eV. The larger ones among them had had about 50 to 65 starts on PET-MAD, where later ones have 112."], "first_starts_that_became_something_else_on_PET-MAD": {"H* + P*": 1}, "formation_energy_eV": {"reaction": "PH3(g) → PH* + H2(g)", "rev-vdW-DF2": -1.18, "r²SCAN+rVV10": -1.26, "optB88-vdW": -1.1, "RPBE": -0.75, "range": "0.51 eV, 48% of their mean size (0.16 eV without RPBE)", "signs": "agree"}, "in_rev-vdW-DF2": {"bonded": "P to 1 Al and 2 Rh", "bonds_to_the_slab_Å": {"P1–Rh(s)": [2.39, 2.39], "P1–Al(s)": [2.55]}, "own_bonds_Å": {"P1–H2": 1.49}, "bader_charge_e": -0.41, "bader_charges_e": {"P1": 0.09, "H2": -0.5}, "work_function_eV": {"clean": 5.05, "with_it": 5.11}, "d_band_centre_of_the_bonded_atoms_when_clean_eV": -1.61, "largest_move_of_a_slab_atom_Å": 0.12, "wavenumbers_cm-1": "168 191 281 600 665 1901", "poses_and_their_eV_above_it_on_the_structures_mesh": [["P to 1 Al and 2 Rh", 0.0], ["P to 1 Al and 2 Rh", 0.16], ["P to 2 Al and 2 Rh", 0.29]], "structure_Å": "P1 0.00 0.00 1.76; H2 -1.20 0.85 2.02; Al(s) -1.51 1.07 0.01; Rh(s) 1.17 0.95 -0.09; Rh(s) -0.50 -1.42 -0.09"}, "run_times": ["a search for a fragment's poses with the learned potential PET-MAD (66 atoms): 45 s on 16 vCPUs (AMD EPYC).", "relaxations with a learned potential, and not DFT (66 atoms): 4 s on one shared H100.", "rev-vdW-DF2 relaxation of a slab, 5 runs (64 to 66 atoms): 21 to 228 s each on 16 vCPUs (AMD EPYC, Intel Xeon).", "rev-vdW-DF2 single point on a slab, with a search for lower electronic states, 3 runs (64 to 66 atoms): 12 to 164 s each on 16 vCPUs (AMD EPYC).", "r²SCAN+rVV10 single point on a slab, with a search for lower electronic states, 2 runs (64 to 66 atoms): 55 to 86 s each on 16 vCPUs (AMD EPYC).", "optB88-vdW single point on a slab, with a search for lower electronic states, 2 runs (64 to 66 atoms): 19 to 93 s each on 16 vCPUs (AMD EPYC, Intel Xeon).", "RPBE single point on a slab, with a search for lower electronic states, 2 runs (64 to 66 atoms): 16 s each on 16 vCPUs (AMD EPYC).", "rev-vdW-DF2 force constants of an adsorbate by finite differences in the DFT code (66 atoms): 289 s on 16 vCPUs (Intel Xeon)."]}